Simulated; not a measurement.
{"formula": "Zr2Co", "space_group": "Immm", "property": "orbital make-up of the electronic states", "method": {"name": "r²SCAN, with Löwdin's projections of the states", "program": "our DFT code", "known_error": "In our tests on 61 crystals, our DFT code and VASP agreed within 0.05 eV on a centre and 1 point on a share nine times in ten, but another choice of orbitals often changes a share by 10 to 60% of itself, and typically moves a centre by 0.1 eV, or by 0.3 for an early metal's d and 0.7 for a metal's p."}, "notes": ["Our DFT code projects the states on free atoms' orbitals, made orthogonal by Löwdin's method, and our own script averages over energy, so counts and shares are approximate.", "A shell's centre is the mean energy of the middle 80% of its filled states, over all its element's atoms, and its marks are the means around their 10% and 90% points. Its count includes its share of the bonds, so a formally empty shell has one too.", "Energies are from the Fermi level, and states are counted down to −12 eV, or −17 for Zr 4d. A shell may have gaps between its marks, so its centre is a mean and needn't be a level. Weight in a distant band can pull a mark far out, and the centre too.", "Densities of states are of both spins, and are converged to about 5%, except beside narrow peaks and in dips. Those at the Fermi level are averaged over about 0.1 eV, so beside a steep edge they take in its tail.", "The rest of the states lies in shells that aren't named, such as most elements' outer s, or in no orbital, as between the atoms. Most metals' empty p shells aren't projected on, so their neighbours' counts and shares take in part of that weight.", "The remaining notes are on the crystal's structure and ground state.", "r²SCAN puts the magnetic metals Cr, Fe and Co too low in energy beside many of their compounds, so one that has been made can seem unstable, most of all where that element is among its competing phases."], "caution": "The crystal's structure or ground state is in some doubt; see the notes after the results.", "values": {"filled_shells": {"Zr 4d": {"electrons_per_atom": 3.1, "centre_eV": -1.86, "lower_mark_eV": -3.5, "upper_mark_eV": -0.4}, "Co 3d": {"electrons_per_atom": 7.9, "centre_eV": -2.03, "lower_mark_eV": -3.1, "upper_mark_eV": -1.0}}, "states_at_the_fermi_level_per_eV_per_atom": 0.98, "mean_states_per_eV_per_atom_in_ranges_from_the_fermi_level": {"−1.5 to 0 eV": 1.08, "−0.3 to 0 eV": 0.9, "0 to 0.3 eV": 0.81, "0 to 1.5 eV": 1.05}, "shares_at_the_fermi_level_percent": {"Zr 4d": 60, "Co 3d": 22, "the rest": 18}, "states_at_the_fermi_level_per_eV_per_atom_of_its_element": {"Zr 4d": 0.88, "Co 3d": 0.64}}, "structure": {"cell": {"a": 3.305, "b": 6.109, "c": 11.241}, "sites": [["Zr", "4g", 0, 0.2544, 0], ["Zr", "4i", 0, 0, 0.2841], ["Co", "4j", 0.5, 0, 0.1212]], "relaxed_in": "r²SCAN", "starting_structure": "a calculated one from the Alexandria database"}, "ground_state": {"method": "r²SCAN", "program": "our DFT code", "energy_above_hull_meV_per_atom": 75, "magnetic_order": "none"}, "notes_on_the_results": {"notes": ["Within 1.5 eV of the Fermi level the density of states, per eV and atom and averaged over about 0.1 eV, is highest (1.88) at the lower end of that range. Within 1.5 eV of the Fermi level it is lowest (0.71) at +0.20 eV.", "The remaining notes are on the crystal's structure and ground state.", "Another structure of this formula, a measured one (COD 1524514) in space group I4/mcm, lies 23 meV per atom below the crystal."]}, "run_times": {"this_property": ["Our DFT code, r²SCAN single point with density of states (6 atoms, 11×11×11 k-mesh, 21×21×21 k-mesh for the density of states): 85 s on 16 vCPUs (Intel Xeon)."]}}